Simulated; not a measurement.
{"formula": "Y4MgSe5", "space_group": "I4/m", "property": "plasma frequency and Fermi velocity", "method": {"name": "r²SCAN", "program": "The DFT code and BoltzTraP2 26.3.1", "known_error": "In our tests on 28 metals, its plasma frequencies missed the measured ones by 13% in the median and were mostly too high, most of all in the magnets Fe and FeSn, at 1.7 and 2.6 times the measured."}, "notes": ["BoltzTraP2 interpolated the bands from 352 irreducible k-points. The sums over the Fermi surface are at 300 K, without spin–orbit coupling. The plasma frequency is Drude's, unscreened. All electrons are taken to have one mean free path λ, which isn't calculated. Correlations that make electrons heavier are left out."], "values": {"plasma_frequency_eV": 3.79, "rms_fermi_velocity_1e5_m_per_s": 5.65, "resistivity_times_mean_free_path_1e-16_ohm_m2": 21.3, "lowest_plasma_frequency_eV": 3.22, "highest_plasma_frequency_eV": 4.74, "resistivity_times_mean_free_path_along_best_axis_1e-16_ohm_m2": 14.8, "resistivity_times_mean_free_path_along_worst_axis_1e-16_ohm_m2": 27.4}, "structure": {"cell": {"a": 9.033, "c": 5.72}, "sites": [["Y", "8h", 0.1958, 0.4037, 0], ["Mg", "2a", 0, 0, 0], ["Se", "2b", 0, 0, 0.5], ["Se", "8h", 0.0965, 0.7158, 0]], "relaxed_in": "r²SCAN", "starting_structure": "a calculated one from the Alexandria database"}, "ground_state": {"method": "r²SCAN", "program": "dft", "energy_above_hull_meV_per_atom": 83, "magnetic_order": "none"}, "notes_on_the_results": {"notes": ["The plasma frequency is 3.22 eV in the ab plane and 4.74 along c, with a root mean square of 3.79. On their own k-mesh, these sums have 0.40 states per eV and atom at the Fermi level.", "The resistivity times λ is 27.4 × 10⁻¹⁶ Ω m² in the ab plane and 14.8 along c, with a harmonic mean of 21.3."]}, "run_times": {"this_property": ["r²SCAN single point with band energies (10 atoms, 180 k-points, bands at 50 k-points): 31 s on 4 vCPUs (Intel Xeon).", "r²SCAN single point with band energies, 4 runs (10 atoms, 180 k-points): from 9 s (bands at 125 k-points) to 49 s (bands at 320 k-points) on 16 vCPUs, summing to 89 s.", "BoltzTraP2, band interpolation and Boltzmann transport, 3 runs (10 atoms, 6 bands): from 4 s (50 irreducible k-points) to 5 s (352 irreducible k-points) on 4 vCPUs (AMD EPYC), summing to 14 s.", "Together these used 27 vCPU-minutes."]}}